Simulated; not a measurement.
{"formula": "YAlO3", "space_group": "Pnma", "property": "phonon spectrum", "method": {"name": "harmonic phonons by finite displacements in r²SCAN", "program": "The DFT code for the forces and phonopy 4.13 for the interpolation, with our own scripts for the force constants and sums", "known_error": "In our tests of r²SCAN on insulators without moments, the highest optical frequency at Γ, without any longitudinal shift, was typically 1.3% from the measured one (91 crystals) and the entropy at 298 K 1.2% (62), with nine in ten within about 6 and 4%, but one soft polar mode was 30% too low."}, "notes": ["The force constants are from frozen waves at 12 distinct wavevectors, on a superlattice that is at least 10 Å across.", "The LO–TO splitting is from Born charges and ε∞ found by perturbation theory with r²SCAN.", "The optical frequencies at Γ are without the shift of the longitudinal modes.", "The sums over the modes are given whether or not the crystal survives to each temperature, and leave out anharmonicity and thermal expansion.", "An instability between the calculated wavevectors could be missed, as could a weak one to a uniform strain.", "The Debye temperature is that of a Debye spectrum with the same mean frequency, and can lie far from the usual one, which rests on the sound waves.", "The dispersion's lines are in the reciprocal axes of the conventional cell, and run from Γ up to the wave that doubles the primitive cell. A point with * is interpolated, which is least sure for the lowest branches, and can make a real mode imaginary. At ζ = 0 the longitudinal modes have their shift for that direction.", "Wavevectors q are in the reciprocal axes of the conventional cell.", "The remaining notes are on the crystal's structure and ground state.", "The gap in r²SCAN is typically 20 to 30% too narrow, by our tests."], "structure": {"cell": {"a": 5.326, "b": 7.378, "c": 5.18}, "sites": [["Y", "4c", 0.0528, 0.25, 0.4879], ["Al", "4a", 0, 0, 0], ["O", "4c", 0.4783, 0.25, 0.584], ["O", "8d", 0.2066, 0.5443, 0.7063]], "relaxed_in": "r²SCAN", "starting_structure": "a calculated one from the Materials Project"}, "values": {"has_imaginary_modes": false, "highest_frequency_cm-1": 762, "optical_frequencies_at_gamma_cm-1": [130, 147, 155, 164, 170, 191, 192, 212, 224, 233, 234, 245, 252, 257, 265, 273, 283, 343, 343, 353, 365, 366, 381, 393, 394, 401, 407, 416, 425, 433, 437, 441, 443, 446, 463, 468, 469, 479, 486, 490, 502, 533, 538, 548, 560, 578, 585, 607, 613, 630, 632, 652, 659, 674, 680, 704, 737], "highest_longitudinal_frequency_at_gamma_cm-1": 762, "frequencies_at_zone_boundary_cm-1": {"q = (1/2, 0, 1/2)": [101, 101, 132, 132, 149, 149, 152, 152, 162, 162, 206, 206, 256, 256, 278, 278, 296, 296, 342, 342, 348, 348, 348, 348, 362, 362, 375, 375, 389, 389, 422, 422, 434, 434, 443, 443, 457, 457, 461, 461, 474, 474, 550, 550, 562, 562, 587, 587, 591, 591, 630, 630, 647, 647, 673, 673, 676, 676, 711, 711], "q = (0, 1/2, 0)": [106, 106, 111, 111, 155, 155, 162, 162, 187, 187, 193, 193, 238, 238, 242, 242, 276, 276, 308, 308, 316, 316, 355, 355, 372, 372, 408, 408, 410, 410, 422, 422, 437, 437, 451, 451, 459, 459, 477, 477, 481, 481, 540, 540, 547, 547, 548, 548, 572, 572, 618, 618, 628, 628, 642, 642, 733, 733, 738, 738], "q = (1/2, 0, 0)": [119, 119, 134, 134, 144, 144, 171, 171, 173, 173, 179, 179, 242, 242, 274, 274, 292, 292, 304, 304, 325, 325, 353, 353, 370, 370, 381, 381, 388, 388, 450, 450, 456, 456, 458, 458, 474, 474, 491, 491, 498, 498, 502, 502, 541, 541, 555, 555, 591, 591, 619, 619, 626, 626, 638, 638, 728, 728, 729, 729], "q = (0, 0, 1/2)": [119, 119, 132, 132, 132, 132, 168, 168, 172, 172, 197, 197, 250, 250, 266, 266, 300, 300, 305, 305, 317, 317, 345, 345, 350, 350, 394, 394, 401, 401, 440, 440, 452, 452, 455, 455, 457, 457, 484, 484, 493, 493, 508, 508, 527, 527, 552, 552, 579, 579, 630, 630, 639, 639, 643, 643, 730, 730, 734, 734], "q = (1/2, 1/2, 0)": [120, 120, 120, 120, 141, 141, 141, 141, 186, 186, 186, 186, 265, 265, 265, 265, 287, 287, 287, 287, 353, 353, 353, 353, 370, 370, 370, 370, 425, 425, 425, 425, 451, 451, 451, 451, 487, 487, 487, 487, 502, 502, 502, 502, 569, 569, 569, 569, 583, 583, 583, 583, 614, 614, 614, 614, 742, 742, 742, 742], "q = (1/2, 1/2, 1/2)": [123, 123, 123, 123, 145, 145, 145, 145, 185, 185, 185, 185, 294, 294, 294, 294, 306, 306, 306, 306, 322, 322, 322, 322, 382, 382, 382, 382, 398, 398, 398, 398, 439, 439, 439, 439, 491, 491, 491, 491, 502, 502, 502, 502, 554, 554, 554, 554, 615, 615, 615, 615, 643, 643, 643, 643, 715, 715, 715, 715], "q = (0, 1/2, 1/2)": [124, 124, 138, 138, 143, 143, 156, 156, 166, 166, 181, 181, 255, 255, 265, 265, 292, 292, 306, 306, 331, 331, 333, 333, 372, 372, 378, 378, 408, 408, 437, 437, 439, 439, 456, 456, 478, 478, 478, 478, 498, 498, 502, 502, 550, 550, 568, 568, 573, 573, 589, 589, 629, 629, 636, 636, 739, 739, 746, 746]}, "dispersion_cm-1": {"(ζ, 0, 0)": {"ζ = 0": [0, 0, 0, 130, 147, 155, 167, 170, 191, 192, 212, 224, 233, 234, 245, 257, 265, 273, 283, 305, 343, 347, 353, 365, 366, 385, 393, 394, 401, 407, 416, 427, 433, 437, 441, 446, 463, 468, 469, 479, 486, 490, 502, 533, 538, 548, 555, 578, 585, 607, 613, 613, 632, 652, 659, 674, 680, 704, 737, 746], "ζ = 1/4*": [67, 84, 100, 136, 150, 159, 165, 165, 180, 189, 192, 199, 230, 249, 250, 272, 272, 291, 293, 309, 327, 335, 353, 358, 367, 372, 374, 393, 398, 416, 427, 438, 443, 445, 448, 458, 470, 472, 484, 487, 493, 495, 496, 526, 532, 532, 558, 567, 580, 604, 617, 618, 629, 640, 648, 658, 704, 712, 737, 741], "ζ = 1/2": [119, 119, 134, 134, 144, 144, 171, 171, 173, 173, 179, 179, 242, 242, 274, 274, 292, 292, 304, 304, 325, 325, 353, 353, 370, 370, 381, 381, 388, 388, 450, 450, 456, 456, 458, 458, 474, 474, 491, 491, 498, 498, 502, 502, 541, 541, 555, 555, 591, 591, 619, 619, 626, 626, 638, 638, 728, 728, 729, 729]}, "(0, ζ, 0)": {"ζ = 0": [0, 0, 0, 130, 147, 155, 164, 170, 191, 192, 212, 233, 234, 245, 252, 257, 264, 273, 283, 297, 343, 343, 353, 365, 366, 381, 393, 394, 401, 407, 416, 425, 433, 437, 441, 443, 463, 468, 469, 479, 480, 490, 502, 533, 538, 548, 560, 578, 585, 602, 613, 617, 630, 632, 659, 674, 680, 704, 737, 762], "ζ = 1/4*": [58, 62, 90, 132, 139, 151, 164, 172, 187, 188, 206, 219, 235, 242, 243, 253, 269, 277, 288, 304, 335, 342, 347, 363, 364, 378, 380, 407, 412, 412, 413, 431, 434, 436, 442, 447, 463, 468, 472, 481, 481, 488, 501, 540, 542, 546, 556, 572, 577, 595, 608, 619, 627, 631, 647, 654, 710, 717, 738, 756], "ζ = 1/2": [106, 106, 111, 111, 155, 155, 162, 162, 187, 187, 193, 193, 238, 238, 242, 242, 276, 276, 308, 308, 316, 316, 355, 355, 372, 372, 408, 408, 410, 410, 422, 422, 437, 437, 451, 451, 459, 459, 477, 477, 481, 481, 540, 540, 547, 547, 548, 548, 572, 572, 618, 618, 628, 628, 642, 642, 733, 733, 738, 738]}, "(0, 0, ζ)": {"ζ = 0": [0, 0, 0, 130, 147, 155, 164, 172, 191, 192, 212, 224, 233, 245, 252, 257, 265, 273, 283, 301, 343, 343, 353, 366, 367, 381, 393, 398, 401, 407, 416, 425, 433, 441, 443, 446, 463, 463, 468, 469, 486, 490, 497, 533, 538, 548, 560, 577, 585, 607, 613, 630, 632, 642, 652, 674, 680, 704, 737, 755], "ζ = 1/4": [69, 80, 121, 136, 136, 149, 166, 168, 182, 182, 200, 209, 230, 259, 259, 260, 277, 288, 289, 290, 329, 332, 337, 359, 371, 382, 386, 389, 403, 423, 428, 434, 437, 443, 446, 453, 461, 462, 472, 475, 484, 498, 509, 521, 523, 530, 546, 580, 592, 593, 613, 627, 629, 643, 648, 661, 710, 711, 738, 748], "ζ = 1/2": [119, 119, 132, 132, 132, 132, 168, 168, 172, 172, 197, 197, 250, 250, 266, 266, 300, 300, 305, 305, 317, 317, 345, 345, 350, 350, 394, 394, 401, 401, 440, 440, 452, 452, 455, 455, 457, 457, 484, 484, 493, 493, 508, 508, 527, 527, 552, 552, 579, 579, 630, 630, 639, 639, 643, 643, 730, 730, 734, 734]}}, "density_of_states": {"bin_width_cm-1": 40, "percent_of_modes": [0, 0, 3, 9, 8, 1, 6, 7, 6, 8, 7, 10, 8, 5, 5, 8, 3, 2, 5]}, "mean_frequency_cm-1": 406, "mean_frequency_by_element_cm-1": {"Y": 190, "Al": 430, "O": 470}, "debye_temperature_of_the_mean_frequency_K": 779, "widest_gap_cm-1": 0, "zero_point_energy_meV_per_atom": 75.5, "vibrational_free_energy_meV_per_atom": {"50 K": 75, "100 K": 75, "200 K": 69, "298 K": 56, "600 K": -16, "1000 K": -166}, "vibrational_entropy_J_per_K_mol_atoms": {"50 K": 0.5, "100 K": 2.7, "200 K": 9.0, "298 K": 15.3, "600 K": 29.8, "1000 K": 41.8}, "isochoric_heat_capacity_J_per_K_mol_atoms": {"50 K": 1.5, "100 K": 5.4, "200 K": 13.3, "298 K": 18.0, "600 K": 22.8, "1000 K": 24.1}, "isochoric_specific_heat_at_298_K_J_per_g_K": 0.548, "mean_on_site_force_constant_N_per_m": {"Y": 241, "Al": 322, "O": 230}, "rms_displacement_along_one_axis_at_298_K_Å": {"Y": 0.061, "Al": 0.056, "O": 0.066}, "rms_displacement_along_one_axis_at_0_K_Å": {"Y": 0.034, "Al": 0.041, "O": 0.051}, "rms_displacement_by_axis_at_298_K_Å": {"Y": {"a": 0.061, "b": 0.06, "c": 0.062}, "Al": {"a": 0.057, "b": 0.054, "c": 0.056}, "O": {"a": 0.067, "b": 0.066, "c": 0.066}}}, "measured": ["Measured: heat capacity 91.3 J/(mol K), or 18.26 J/(K·mol of atoms) (298 K, quoted from Aggarwal et al.).", "Measured: heat capacity 91.3 J/(mol K) (298 K, quoted from Aggarwal et al.)."], "ground_state": {"method": "r²SCAN", "program": "dft", "energy_above_hull_meV_per_atom": 0, "magnetic_order": "none"}, "notes_on_the_results": {"notes": ["The zone's boundary is listed only where a wave doubles the cell. The softest mode there has 82% of its kinetic energy on Y and 13% on O. Y moves furthest.", "The spectrum has no gap wider than 6 cm⁻¹."]}, "run_times": {"this_property": ["r²SCAN single point, 85 runs: from 12 s (20 atoms, 64 k-points) to 3.1 min (40 atoms, 32 k-points) on 4 vCPUs, summing to 72 min.", "r²SCAN single point, 21 runs: from 10 s (40 atoms, 32 k-points) to 35 s (80 atoms, 16 k-points) on 16 vCPUs, summing to 7.2 min.", "r²SCAN single point, 9 runs (80 atoms, 16 k-points): 3 to 4 s each on one H100 GPU, summing to 29 s.", "r²SCAN DFPT permittivity and Born charges with their ground state (20 atoms, 54 k-points, further k-points of its own for the field's response): 7 s on 16 vCPUs (AMD EPYC).", "phonopy, phonon spectrum and thermal properties from given force constants (20 atoms): 4 s on 4 vCPUs (AMD EPYC).", "phonopy, phonon density of states from given force constants (20 atoms): 2 s on 4 vCPUs (AMD EPYC).", "phonopy, phonon dispersion from given force constants (20 atoms): 2 s on 4 vCPUs (AMD EPYC).", "Together these used 6.8 vCPU-hours and 29 s of an H100."]}}